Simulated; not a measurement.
{"formula": "Ba2CaUO6", "space_group": "P2_1/c", "property": "refractive index and optical absorption", "method": {"name": "r²SCAN by independent particles, moved to HSE06's gap, without excitons, local fields, phonons or spin–orbit coupling", "program": "dft", "known_error": "In our tests on 54 crystals with direct gaps over 1.2 eV, it missed the refractive index measured below the gap by 3% on average, while Abbe numbers were about a quarter too high, and absorption near the edge was often only half the measured."}, "notes": ["The onsets share the error of HSE06's gap. In our three tests on gaps that end in an empty f level, HSE06 without spin–orbit coupling lay 0 to 1.1 eV above the measured optical gap.", "The remaining notes are on the crystal's structure and ground state.", "Where empty 5f levels set the gap, that in r²SCAN can be far narrower than a hybrid functional's, and we haven't tested it against measurement.", "With spin–orbit coupling a gap in r²SCAN is usually too narrow, so it needn't be nearer the real one than the gap without."], "caution": "Some of these results are doubtful; see the notes after them.", "structure": {"cell": {"a": 6.17, "b": 6.131, "c": 10.623, "beta": 125.37}, "sites": [["Ba", "4e", 0.2552, 0.0179, 0.7496], ["Ca", "2a", 0, 0, 0], ["U", "2d", 0.5, 0, 0.5], ["O", "4e", 0.1937, 0.012, 0.2649], ["O", "4e", 0.2792, 0.7141, 0.0367], ["O", "4e", 0.3271, 0.2402, 0.0396]], "relaxed_in": "r²SCAN", "starting_structure": "a calculated one from the Materials Project"}, "values": {"refractive_index_at_long_wavelengths": 1.95, "electronic_permittivity": 3.8, "refractive_index_at_589_nm": 1.99, "refractive_index_at_589_nm_by_polarisation": {"along b": 1.98, "at 46° from c": 1.98, "at 10° from a": 2.0}, "birefringence_at_long_wavelengths": 0.016, "birefringence_at_589_nm": 0.017, "abbe_number": 36, "onset_of_direct_absorption_at_1_per_μm_eV": 4.81, "onset_above_band_gap_eV": 0.68, "onset_of_direct_absorption_at_10_per_μm_eV": 5.08, "direct_absorption_at_589_nm_per_μm": 0, "efficiency_of_an_ideal_solar_cell_0.5_μm_thick_by_direct_absorption_percent": 0.0}, "ground_state": {"method": "r²SCAN", "program": "dft", "energy_above_hull_meV_per_atom": 0, "magnetic_order": "none"}, "notes_on_the_results": {"notes": ["Every transition is moved up by 1.68 eV, which makes the least direct gap 4.15 eV, as in HSE06. The band gap in HSE06 is 4.13 eV, and without phonons nothing is absorbed between the two.", "The transition across r²SCAN's least direct gap, at Γ, is forbidden or nearly so: its Kane energy 2|p|²/m is under 0.01 eV. No transition at that point up to 3.0 eV higher has a mean Kane energy of 1 eV.", "Direct absorption that is under 1 per μm, but can still matter in a thick piece, begins at the least direct gap of 4.15 eV.", "Some polarisation reaches 1 per μm at 4.78 eV, and at 4.94 eV all of them do, a spread of 0.16 eV. The first polarisation lies at 16° from c and the last along b, 90° apart. In between, the strongest absorption falls back to 1.6 per μm, at 4.88 eV.", "Up to 11 eV, the mean ε₂, smoothed, has peaks of 3.2 at 5.7 eV, 2.4 at 6.8 eV, 5.0 at 7.8 eV and 6.3 at 9.2 eV.", "With an empty 5f shell, the real absorption can begin far under HSE06's gap. UO₃'s begins about 1 eV under it (Wei et al., Chem. Sci. 16, 6744, 2025), and uranyl salts absorb from 2.5 eV (Skrodzki et al., Sci. Rep. 8, 11629, 2018), though our HSE06 gives UO₂F₂ a gap of 5.0 eV. If p, d or f levels of uranium form a band edge, spin–orbit coupling mixes them, which can brighten a weak or forbidden transition, though not one that parity forbids, and can shrink the spread between polarisations. r²SCAN misplaces the f levels of uranium, so the transitions from or to them are unreliable.", "Spin–orbit coupling, which is left out, narrows the least direct gap by 0.33 eV, and may move the onsets by as much."]}, "run_times": {"this_property": ["HSE06 single point with band energies (20 atoms, 36 k-points, bands at 7 k-points): 2.4 min on 16 vCPUs (AMD EPYC).", "r²SCAN single point with independent-particle optics, 2 runs (20 atoms, 60 k-points): 35 s (1 k-point for the optics, 85 empty bands) and 11 min (121 empty bands) on 4 vCPUs (AMD EPYC).", "Together these used 85 vCPU-minutes."]}}